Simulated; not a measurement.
{"material": "amorphous SiO₂/largely crystalline HfO₂ with an oxide layer of 75% Al and 25% Nb", "family": "dipole layers between amorphous silica and largely crystalline hafnia", "design": {"dopant": "Nb", "codopant": "Al", "share": 75}, "added_cations_1e14_per_cm2": {"Al": 5.44, "Nb": 1.81}, "method": "Learned potentials made this structure. NEP89 quenched the two films, and PET-MAD relaxed them, and then, with every mass set to 25 u, melted the middle of the stack at 5000 K, held it at 3200 K for 4.5 ps, cooled it to 1400 K in 9 ps and then to 100 K, and relaxed it. r²SCAN at 500 eV (PAW, Γ point, dipole correction) then relaxed it for up to 12 steps, towards 0.12 eV/Å. Atoms tagged 0 stayed where the potentials put them, and those tagged 2 moved as one body. The undoped stacks' and crystalline oxides' values were calculated beforehand in the DFT code, with the same PAW files. A threshold shift is the vacuum step of a blank, which is the same stack with a layer of HfO₂, less this stack's.", "check_against_measurements": "This method missed its check: for six elements, differences between mean shifts were 0.32 V off, where 0.25 was allowed and predicting no change gives 0.44. That supports a large change's direction, and not its size. The other quantities are unchecked. Measured with Al alone, in other stacks: +40 mV for each 10¹⁴/cm² (Suarez-Segovia et al., IEEE Electron Device Letters), and +0.12 V for 0.56 nm of its oxide (Zheng et al., IEEE Transactions on Electron Devices, 2022). No measured shift was compared for Nb.", "limits": "There is no silicon channel, gate metal or fixed charge, and the layer was put at the interface by hand. The potentials have no explicit long-range electrostatics. PET-MAD's energies favour large dipoles more than r²SCAN's do, so it probably exaggerates differences between layers. The slab's free faces can set its gap. The melt's height is fixed by an assumed volume for each oxide, which the added thickness mostly repeats.", "note": "This is one small glass. Its step scatters from glass to glass by 0.6 to 1.2 V, depending on the layer, so only the mean of many is a prediction. A state's shares are as the DFT code divides it among the atoms, and another division would give other shares.", "zero_of_the_shifts": "The blank only adds HfO₂ to HfO₂, which should shift nothing, yet its vacuum step lies 0.26 ± 0.05 V from that of the stack with no layer, for an unknown cause. So the zero of these shifts is unsure by about that much, and those from the blank were mostly more negative than the measured ones.", "threshold_shift_of_all_cells_V": {"mean": 0.291, "standard_error": 0.074, "cells": 128, "mean_from_the_stack_with_no_layer": 0.556}, "r2SCAN": {"vacuum_step_hafnia_less_silica_eV": -0.679, "slab_gap_eV": 2.618, "highest_filled_state_shares": {"O": 0.95, "Si": 0.0, "Hf": 0.05, "Nb": 0.0, "Al": 0.0}, "lowest_empty_state_shares": {"O": 0.34, "Si": 0.01, "Hf": 0.02, "Nb": 0.62, "Al": 0.01}, "threshold_shift_V": -0.686, "largest_force_left_eV_per_angstrom": 0.096, "dopants": {"Al": {"effective_coordination_number": 4.35, "oxygen_bond_angstrom": 1.812, "share_of_its_oxygens_on_Si": 0.26, "share_of_its_oxygens_on_Hf": 0.78}, "Nb": {"effective_coordination_number": 4.39, "oxygen_bond_angstrom": 1.921, "share_of_its_oxygens_on_Si": 0.3, "share_of_its_oxygens_on_Hf": 0.7}}, "Si_O_Si_bridges": 42, "oxygens_on_one_Si": 12, "O_O_bonds": 0}, "structure_from_the_learned_potentials": {"cell_angstrom": [10.5, 10.5, 29.0], "elements": "O O O O O Si Si O Si Si Si Si O O O O O O Si O O O Si O Si Si O Si Si O O O O O O Si O O O O Si O O O O Si Si Si O O O Si Si Si O O O O O O O Si O O O Si O O Si Si O O Hf O O O Hf Hf O O O O Hf O O Hf O O Hf O Hf O O O Hf O O O O O Hf Hf O O O O O O O Hf O O O O O O O Hf Hf Hf Hf O O O O O Hf O O Hf Hf O O Hf Hf O O Hf Hf O Hf Hf O O O Nb O O Al Al O O O O O O O O Al O Al Nb Al O Al O", "tags": "0001110111010010110000111011001110100011000101001010110000100111100011111221121121211121112222111222211222222112111211222111222222121121121112211111111111111111111111", "positions_angstrom": [[0.65, 7.372, 8.754], [7.923, 1.244, 8.983], [8.606, 9.774, 5.97], [2.724, 5.42, 11.458], [2.89, 10.28, 10.863], [8.202, 6.426, 10.039], [7.054, 9.508, 6.412], [7.328, 6.001, 11.365], [7.895, 2.818, 9.296], [6.689, 5.293, 12.67], [3.577, 5.791, 7.345], [3.495, 8.941, 11.5], [9.646, 9.429, 8.277], [1.666, 3.479, 5.418], [8.896, 7.862, 10.235], [0.365, 2.667, 7.516], [10.03, 3.824, 12.585], [3.555, 7.691, 10.441], [6.63, 6.561, 7.148], [2.725, 1.775, 7.039], [2.504, 6.864, 6.746], [7.392, 6.573, 8.592], [2.404, 3.808, 11.411], [0.703, 1.164, 11.619], [5.17, 3.908, 10.636], [6.426, 0.661, 8.72], [5.885, 0.238, 10.18], [10.016, 4.062, 10.95], [10.016, 9.482, 6.709], [9.395, 3.806, 5.645], [8.981, 2.938, 10.448], [9.462, 5.386, 10.18], [4.947, 9.348, 12.09], [0.58, 0.2, 6.526], [6.024, 1.484, 12.341], [1.262, 1.297, 7.529], [8.175, 3.65, 7.958], [7.003, 2.709, 5.719], [6.396, 3.223, 9.856], [4.988, 5.441, 10.142], [0.353, 3.848, 6.369], [1.536, 0.612, 8.958], [5.041, 6.431, 7.436], [3.732, 3.15, 10.652], [3.737, 4.37, 6.599], [2.319, 8.932, 14.303], [5.783, 1.675, 6.028], [3.136, 2.977, 6.034], [7.354, 9.851, 12.627], [4.432, 2.27, 5.301], [2.135, 3.141, 12.841], [7.929, 3.869, 6.372], [3.485, 6.093, 10.187], [1.352, 0.19, 10.526], [6.676, 9.743, 7.985], [6.801, 7.912, 6.243], [5.627, 1.62, 7.662], [6.175, 0.134, 5.586], [2.585, 8.554, 12.768], [0.434, 5.36, 6.986], [0.163, 8.031, 6.293], [10.179, 8.481, 9.467], [0.487, 9.314, 10.561], [5.582, 4.139, 12.218], [3.628, 9.255, 15.168], [0.928, 6.899, 7.199], [2.892, 5.455, 8.776], [7.207, 5.324, 6.261], [6.106, 10.428, 11.756], [1.198, 6.185, 15.4], [1.044, 3.743, 10.493], [10.193, 2.009, 14.457], [8.6, 0.256, 19.575], [1.595, 0.151, 21.686], [10.339, 8.256, 23.696], [6.797, 1.115, 20.086], [9.202, 4.069, 14.874], [3.342, 1.568, 22.17], [10.28, 4.37, 19.611], [7.085, 9.871, 18.159], [6.843, 0.198, 23.641], [5.052, 4.715, 18.765], [10.34, 6.816, 22.173], [4.481, 2.838, 14.286], [1.633, 7.588, 14.862], [6.046, 6.536, 15.747], [5.09, 7.931, 21.883], [2.325, 4.97, 15.305], [0.453, 7.928, 18.207], [10.336, 5.662, 14.737], [5.091, 9.404, 23.271], [8.602, 5.402, 21.687], [3.341, 0.198, 23.642], [8.588, 7.928, 21.885], [4.001, 3.108, 18.538], [3.772, 1.561, 19.825], [9.206, 6.797, 17.846], [6.837, 8.257, 23.699], [5.091, 2.682, 21.879], [6.843, 5.447, 23.642], [5.091, 4.153, 23.27], [9.801, 2.855, 18.377], [8.045, 4.114, 18.313], [10.344, 5.447, 23.646], [3.341, 5.449, 23.644], [3.342, 8.258, 23.697], [8.602, 0.151, 21.687], [1.594, 5.401, 21.687], [10.343, 0.196, 23.644], [8.135, 8.408, 17.216], [3.136, 6.468, 19.961], [8.592, 2.679, 21.884], [4.804, 0.28, 17.485], [10.097, 1.531, 19.926], [0.374, 1.153, 17.128], [1.591, 7.929, 21.886], [7.399, 2.723, 15.602], [3.81, 8.999, 17.151], [3.34, 6.818, 22.172], [6.839, 6.818, 22.173], [1.592, 9.403, 23.272], [4.377, 7.087, 16.961], [5.801, 2.604, 17.59], [8.37, 1.511, 17.919], [5.096, 0.155, 21.686], [10.343, 3.006, 23.694], [8.592, 9.402, 23.272], [6.84, 3.008, 23.695], [1.594, 2.679, 21.882], [1.594, 4.152, 23.271], [8.683, 5.681, 19.426], [3.344, 3.007, 23.696], [6.912, 6.609, 20.079], [5.059, 6.648, 19.132], [6.84, 1.569, 22.171], [7.746, 5.218, 15.878], [6.118, 0.691, 14.8], [8.595, 4.153, 23.271], [5.153, 0.095, 19.56], [4.656, 8.727, 19.139], [6.7, 0.989, 16.813], [10.343, 1.566, 22.17], [5.092, 5.404, 21.685], [0.217, 6.753, 19.926], [6.991, 8.411, 15.407], [6.192, 2.505, 13.88], [8.394, 0.036, 15.543], [6.721, 7.009, 17.616], [1.651, 4.329, 17.057], [6.803, 3.99, 16.932], [10.496, 3.748, 16.663], [5.273, 4.656, 15.993], [10.087, 8.895, 16.478], [1.229, 10.141, 14.521], [2.046, 9.018, 17.887], [6.087, 6.325, 13.71], [2.175, 4.19, 18.773], [9.452, 9.091, 18.963], [3.769, 3.946, 15.421], [3.01, 3.1, 16.759], [0.57, 2.328, 12.913], [10.348, 0.278, 15.689], [7.214, 9.82, 14.355], [1.201, 6.19, 17.068], [1.545, 5.422, 19.915], [7.564, 4.087, 13.459]]}, "structure_after_r2SCAN": {"cell_angstrom": [10.5, 10.5, 29.0], "elements": "O O O O O Si Si O Si Si Si Si O O O O O O Si O O O Si O Si Si O Si Si O O O O O O Si O O O O Si O O O O Si Si Si O O O Si Si Si O O O O O O O Si O O O Si O O Si Si O O Hf O O O Hf Hf O O O O Hf O O Hf O O Hf O Hf O O O Hf O O O O O Hf Hf O O O O O O O Hf O O O O O O O Hf Hf Hf Hf O O O O O Hf O O Hf Hf O O Hf Hf O O Hf Hf O Hf Hf O O O Nb O O Al Al O O O O O O O O Al O Al Nb Al O Al O", "tags": "0001110111010010110000111011001110100011000101001010110000100111100011111221121121211121112222111222211222222112111211222111222222121121121112211111111111111111111111", "positions_angstrom": [[0.65, 7.372, 8.754], [7.923, 1.244, 8.983], [8.606, 9.774, 5.97], [2.771, 5.448, 11.43], [2.943, 10.298, 10.826], [8.24, 6.439, 9.998], [7.054, 9.508, 6.412], [7.349, 6.011, 11.283], [7.913, 2.818, 9.296], [6.72, 5.327, 12.59], [3.577, 5.791, 7.345], [3.572, 8.961, 11.442], [9.646, 9.429, 8.277], [1.666, 3.479, 5.418], [8.922, 7.873, 10.231], [0.365, 2.667, 7.516], [10.113, 3.868, 12.523], [3.624, 7.72, 10.37], [6.63, 6.561, 7.148], [2.725, 1.775, 7.039], [2.504, 6.864, 6.746], [7.392, 6.573, 8.592], [2.446, 3.839, 11.348], [0.748, 1.182, 11.578], [5.194, 3.93, 10.594], [6.426, 0.661, 8.72], [5.843, 0.229, 10.14], [10.066, 4.088, 10.89], [10.016, 9.482, 6.709], [9.395, 3.806, 5.645], [9.021, 2.955, 10.425], [9.504, 5.404, 10.124], [5.009, 9.373, 12.065], [0.58, 0.2, 6.526], [6.161, 1.516, 12.223], [1.262, 1.297, 7.529], [8.175, 3.65, 7.958], [7.003, 2.709, 5.719], [6.422, 3.23, 9.842], [5.02, 5.46, 10.09], [0.353, 3.848, 6.369], [1.536, 0.612, 8.958], [5.041, 6.431, 7.436], [3.761, 3.176, 10.586], [3.737, 4.37, 6.599], [2.44, 9.016, 14.205], [5.783, 1.675, 6.028], [3.136, 2.977, 6.034], [7.462, 9.854, 12.477], [4.432, 2.27, 5.301], [2.198, 3.17, 12.776], [7.929, 3.869, 6.372], [3.525, 6.119, 10.158], [1.396, 0.186, 10.517], [6.676, 9.743, 7.985], [6.801, 7.912, 6.243], [5.627, 1.62, 7.662], [6.175, 0.134, 5.586], [2.652, 8.539, 12.686], [0.434, 5.36, 6.986], [0.163, 8.031, 6.293], [10.202, 8.495, 9.469], [0.535, 9.309, 10.558], [5.6, 4.169, 12.174], [3.775, 9.361, 15.012], [0.928, 6.899, 7.199], [2.892, 5.455, 8.776], [7.207, 5.324, 6.261], [6.17, 10.441, 11.7], [1.354, 6.253, 15.257], [1.091, 3.771, 10.424], [10.273, 2.061, 14.371], [8.783, 0.307, 19.387], [1.791, 0.186, 21.484], [10.536, 8.292, 23.494], [6.987, 1.172, 19.887], [9.351, 4.156, 14.719], [3.539, 1.603, 21.968], [10.476, 4.422, 19.404], [7.242, 9.926, 18.002], [7.04, 0.233, 23.439], [5.22, 4.782, 18.518], [10.537, 6.851, 21.971], [4.584, 2.796, 14.178], [1.763, 7.707, 14.846], [6.165, 6.602, 15.595], [5.287, 7.966, 21.68], [2.503, 5.069, 15.131], [0.619, 7.981, 18.04], [10.502, 5.748, 14.557], [5.288, 9.439, 23.069], [8.799, 5.438, 21.485], [3.538, 0.234, 23.44], [8.785, 7.964, 21.683], [4.177, 3.156, 18.336], [3.966, 1.614, 19.632], [9.372, 6.846, 17.66], [7.034, 8.292, 23.497], [5.288, 2.717, 21.677], [7.039, 5.482, 23.44], [5.288, 4.189, 23.068], [9.992, 2.891, 18.181], [8.226, 4.156, 18.114], [10.541, 5.483, 23.444], [3.538, 5.484, 23.442], [3.539, 8.294, 23.495], [8.799, 0.186, 21.485], [1.79, 5.436, 21.485], [10.54, 0.232, 23.442], [8.287, 8.45, 17.068], [3.309, 6.51, 19.76], [8.788, 2.715, 21.682], [4.969, 0.338, 17.305], [10.274, 1.58, 19.732], [0.582, 1.234, 16.985], [1.787, 7.964, 21.684], [7.545, 2.774, 15.434], [3.96, 9.069, 16.994], [3.536, 6.854, 21.97], [7.036, 6.853, 21.971], [1.788, 9.439, 23.07], [4.518, 7.152, 16.768], [5.971, 2.656, 17.404], [8.566, 1.548, 17.714], [5.293, 0.19, 21.484], [10.54, 3.042, 23.492], [8.788, 9.438, 23.07], [7.036, 3.043, 23.493], [1.791, 2.714, 21.68], [1.79, 4.188, 23.069], [8.867, 5.708, 19.236], [3.54, 3.042, 23.494], [7.106, 6.646, 19.88], [5.24, 6.698, 18.964], [7.037, 1.605, 21.969], [7.892, 5.29, 15.709], [6.28, 0.717, 14.647], [8.791, 4.188, 23.069], [5.342, 0.142, 19.381], [4.818, 8.776, 18.95], [6.87, 1.04, 16.645], [10.539, 1.601, 21.968], [5.289, 5.439, 21.483], [0.399, 6.805, 19.739], [7.18, 8.434, 15.238], [6.304, 2.545, 13.764], [8.552, 0.092, 15.37], [6.862, 7.084, 17.454], [1.821, 4.38, 16.883], [6.959, 4.046, 16.752], [10.662, 3.814, 16.465], [5.435, 4.688, 15.778], [10.242, 8.979, 16.326], [1.365, 10.24, 14.372], [2.191, 9.101, 17.702], [6.102, 6.399, 13.572], [2.358, 4.226, 18.589], [9.603, 9.12, 18.797], [3.913, 4.002, 15.234], [3.167, 3.155, 16.566], [0.647, 2.347, 12.855], [10.498, 0.338, 15.572], [7.388, 9.851, 14.21], [1.347, 6.218, 16.923], [1.721, 5.464, 19.716], [7.641, 4.153, 13.331]]}, "run_times": ["melt and quench of 2 cells with the learned potential PET-MAD, 64 runs (166 atoms): 2,433 to 7,485 s each on 4 vCPUs (AMD EPYC, Intel Xeon).", "r²SCAN relaxation, 128 runs (166 atoms): 93 to 1,123 s each on 16 vCPUs (AMD EPYC, Intel Xeon).", "HSE06 single point, 4 runs (166 atoms): 483 to 681 s each on 16 vCPUs (AMD EPYC)."]}